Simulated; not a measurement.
{"formula": "K3LiP2O7", "space_group": "C222_1", "property": "dielectric response", "method": {"name": "r²SCAN perturbation theory, at 0 K", "program": "dft", "known_error": "In our tests against measurements, in r²SCAN, electronic permittivities of main-group and closed-shell compounds were typically 4% too high (65 crystals), and static ones under 20 were 4% off (85, mostly measured at room temperature)."}, "notes": ["The indices and the reflectance, at normal incidence, hold well below the gap and above the vibrations, and the polarisability is by Clausius and Mossotti's relation. A single permittivity is a mean over directions, and the single index and the reflectance follow from the mean electronic permittivity. The principal indices are listed lowest first, and the birefringence is their spread.", "Tensors have x along a and y in the plane of a and b, and a Born tensor is that of the atom at its site's listed position, with a row for each direction of the field. An element's sites are numbered in the structure's order.", "The listed frequencies are harmonic, at Γ and transverse, with each degenerate set given once. Stability away from Γ wasn't calculated.", "The static permittivity is for a cell that keeps its shape, so it leaves out any part from a piezoelectric strain.", "The remaining notes are on the crystal's structure and ground state.", "The gap in r²SCAN is typically 20 to 30% too narrow, by our tests."], "structure": {"cell": {"a": 6.051, "b": 9.304, "c": 13.319}, "sites": [["K", "4a", 0.1345, 0, 0], ["K", "8c", 0.1201, 0.3437, 0.1234], ["Li", "4b", 0, 0.9892, 0.25], ["P", "8c", 0.134, 0.3078, 0.8447], ["O", "4b", 0, 0.6223, 0.25], ["O", "8c", 0.0192, 0.3235, 0.5659], ["O", "8c", 0.1577, 0.1001, 0.3523], ["O", "8c", 0.1865, 0.1521, 0.8187]], "relaxed_in": "r²SCAN", "starting_structure": "a calculated one from the Materials Project"}, "values": {"static_permittivity": 6.21, "electronic_permittivity": 2.33, "ionic_permittivity": 3.88, "refractive_index": 1.53, "principal_refractive_indices": [1.519, 1.53, 1.53], "birefringence": 0.012, "reflectance_below_the_gap": 0.043, "electronic_polarisability_Å3_per_formula_unit": 13.7, "static_permittivity_tensor": [[5.89, 0, 0], [0, 6.42, 0], [0, 0, 6.31]], "electronic_permittivity_tensor": [[2.34, 0, 0], [0, 2.31, 0], [0, 0, 2.34]], "born_charges_e": [{"site": "K1", "mean": 1.22, "tensor": [[1.19, 0, 0], [0, 1.21, -0.06], [0, -0.02, 1.26]]}, {"site": "K2", "mean": 1.17, "tensor": [[1.2, 0.01, 0.03], [0.03, 1.13, 0], [0.05, 0.03, 1.17]]}, {"site": "Li", "mean": 1.05, "tensor": [[1.02, 0, 0.2], [0, 1.21, 0], [0.01, 0, 0.92]]}, {"site": "P", "mean": 3.16, "tensor": [[3.19, -0.05, 0.13], [0.16, 2.93, 0.14], [0.17, -0.13, 3.36]]}, {"site": "O1", "mean": -1.75, "tensor": [[-1.54, 0, 1.03], [0, -1.18, 0], [1.09, 0, -2.55]]}, {"site": "O2", "mean": -1.52, "tensor": [[-1.52, -0.05, 0.4], [-0.02, -1.16, 0.11], [0.49, 0.11, -1.89]]}, {"site": "O3", "mean": -1.55, "tensor": [[-1.92, -0.48, -0.01], [-0.47, -1.56, 0], [0.1, 0.06, -1.18]]}, {"site": "O4", "mean": -1.5, "tensor": [[-1.29, 0.21, 0.04], [0.11, -1.95, -0.23], [-0.02, -0.13, -1.27]]}], "infrared_active_frequencies_cm-1": [37, 52, 72, 85, 96, 100, 102, 111, 117, 125, 125, 126, 132, 136, 142, 144, 156, 165, 165, 170, 175, 184, 188, 191, 239, 321, 324, 347, 354, 366, 366, 417, 424, 426, 435, 436, 476, 518, 522, 526, 546, 549, 561, 599, 602, 711, 885, 937, 978, 978, 1012, 1091, 1092, 1097, 1119, 1144, 1150], "permittivity_that_each_adds": [0.07, 0.16, 0.0, 0.05, 0.11, 0.36, 0.08, 0.01, 0.34, 0.04, 0.03, 0.28, 0.11, 0.08, 0.0, 0.07, 0.06, 0.57, 0.09, 0.0, 0.03, 0.01, 0.05, 0.32, 0.0, 0.0, 0.0, 0.0, 0.0, 0.01, 0.01, 0.19, 0.0, 0.0, 0.11, 0.0, 0.01, 0.01, 0.01, 0.0, 0.04, 0.05, 0.12, 0.0, 0.01, 0.02, 0.1, 0.06, 0.0, 0.0, 0.0, 0.0, 0.03, 0.08, 0.04, 0.03, 0.01], "other_optical_frequencies_cm-1": [63, 93, 122, 134, 145, 154, 192, 233, 339, 350, 419, 477, 527, 598, 709, 1011, 1097, 1135], "highest_polar_longitudinal_frequency_cm-1": 1181}, "ground_state": {"method": "r²SCAN", "program": "dft", "energy_above_hull_meV_per_atom": 0, "magnetic_order": "none"}, "notes_on_the_results": {"notes": ["Of the 3.88 that the ions add to the mean permittivity, 0.57 comes from the vibration at 165 cm⁻¹ (kinetic energy 48% K, 41% O and 11% P), 0.36 from that at 100 cm⁻¹ (51% O and 41% K) and 0.34 from that at 117 cm⁻¹ (73% K and 19% O). The lowest vibration that adds 0.1 or more is at 52 cm⁻¹ (50% O, 24% K and 23% P), and adds 0.16. The polar vibrations' mean frequency, weighted by what each adds and taken over inverse squares, is 130 cm⁻¹. That leaves out those under 52 cm⁻¹, which together add only 0.07.", "The lowest optical vibration's kinetic energy is 74% O and 24% K, and the highest one's 56% O and 44% P."]}, "run_times": {"this_property": ["r²SCAN DFPT Γ-point phonons, permittivity and Born charges with their ground state (26 atoms, 24 k-points, further k-points of its own for the field's response): 2.3 min on 16 vCPUs (Intel Xeon)."]}}